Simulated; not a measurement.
{"formula": "Sr6Bi3O2", "space_group": "I4/mmm", "property": "Raman spectrum", "method": {"name": "harmonic modes at Γ, from force constants by displacements in r²SCAN+rVV10", "program": "The DFT code, with our own scripts for the modes and their symmetries", "known_error": "In our tests on 8 metals, half of 23 measured Raman lines were met within 2.1%, but three were 13 to 15% off."}, "notes": ["Only a few kinds of bond are examined in naming a mode's motion, so it may also stretch others.", "The lines' areas aren't calculated.", "The k-points can move a metal's low modes far: in our tests a denser mesh raised one by half in one metal, and made a large imaginary one real in another.", "The vibrations are calculated without spin–orbit coupling, which can shift them with such heavy atoms."], "caution": "Some of these results are doubtful; see the notes after them.", "values": {"lines_allowed_by_symmetry": 10, "strongest_line_cm-1": null, "strongest_line_percent_of_area": null, "strongest_line_efficiency_1e-9_per_cm_per_sr": null, "total_efficiency_1e-9_per_cm_per_sr": null, "lines": [{"frequency_cm-1": 34, "symmetry": "Eg", "kinetic_energy_and_motion": "Bi 58%, Sr 39%"}, {"frequency_cm-1": 69, "symmetry": "A1g", "kinetic_energy_and_motion": "Bi 68%, Sr 31%"}, {"frequency_cm-1": 84, "symmetry": "Eg", "kinetic_energy_and_motion": "Sr 69%, Bi 29%"}, {"frequency_cm-1": 84, "symmetry": "A1g", "kinetic_energy_and_motion": "Sr 66%, Bi 31%"}, {"frequency_cm-1": 94, "symmetry": "B1g", "kinetic_energy_and_motion": "Sr 100%"}, {"frequency_cm-1": 102, "symmetry": "Eg", "kinetic_energy_and_motion": "Sr 88%"}, {"frequency_cm-1": 148, "symmetry": "A1g", "kinetic_energy_and_motion": "Sr 98%"}, {"frequency_cm-1": 155, "symmetry": "Eg", "kinetic_energy_and_motion": "Sr 99%"}, {"frequency_cm-1": 241, "symmetry": "Eg", "kinetic_energy_and_motion": "O 96%; stretches Sr–O"}, {"frequency_cm-1": 327, "symmetry": "A1g", "kinetic_energy_and_motion": "O 94%; stretches Sr–O"}], "optical_modes_by_where_symmetry_allows_them": {"Raman": "4A1g + B1g + 5Eg", "infrared": "4A2u + 5Eu", "neither Raman nor infrared": "B2u"}}, "structure": {"cell": {"a": 5.002, "c": 26.972}, "sites": [["Sr", "4e", 0, 0, 0.3065], ["Sr", "8g", 0, 0.5, 0.0858], ["Bi", "2a", 0, 0, 0], ["Bi", "4e", 0, 0, 0.1779], ["O", "4e", 0, 0, 0.3964]], "relaxed_in": "r²SCAN+rVV10", "starting_structure": "a calculated one from the Alexandria database"}, "ground_state": {"method": "r²SCAN+rVV10", "program": "dft", "energy_above_hull_meV_per_atom": 71, "magnetic_order": "none"}, "notes_on_the_results": {"notes": ["In r²SCAN+rVV10 the crystal has no gap, so any laser would be in resonance.", "A separate calculation of its harmonic spectrum, by frozen waves, found no imaginary mode at its own wavevectors.", "The remaining notes are on the crystal's structure and ground state.", "Spin–orbit coupling takes the ground state's density of states at the Fermi level from 0.47 to 0.33 per eV per atom."]}, "run_times": {"this_property": ["r²SCAN+rVV10 finite-difference Γ-point phonons with their ground state (11 atoms, 256 k-points): 10 min on 16 vCPUs (Intel Xeon)."]}}